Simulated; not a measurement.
{"series": "Core levels after a step on bare Ge(100), with buckled dimers (p(2×2)): MMe₃ dissociates at its bond to Me", "what_changes": "the central atom M", "about": "These values are gathered from the members' own records, and the series may have further members that aren't given here. A pair of members is compared in the methods that have both. The methods disagree on it if two put it in opposite orders, each by more than any stated margin, and it's otherwise too close to tell if one is within that margin. Signs are counted likewise. A percentage is null where the mean size is within the margin. Agreement between methods doesn't show that they're right.", "quantities": [{"quantity": "C 1s binding energy from the clean face's vacuum level, in eV", "methods_and_checks": ["Plane-wave PAW DFT in VASP 6.6.1, as the difference of total energies with and without a core hole, corrected on a surface for the hole's periodic images. Each functional takes the same structure, which r²SCAN+rVV10 in our DFT code relaxed, mostly from a learned potential's proposal. Each element's binding energies are tied to one measured line, so the functionals' agreement on their size shows little, and it's their changes between members that test them. The runs have a frozen core, and on our test molecules r²SCAN's 2p shifts of Al, Si, P and S were on average 6 to 7% larger than all-electron PySCF's, by up to 0.6 eV, and some metals' were off by as large a share or more. A small shift whose initial- and final-state parts nearly cancel can be off by a larger one. A member with unlike atoms of an element gives the sort that its note names. Unless the quantity names an element, that atom can be of another element from one member to the next, as the one that binds comes first. Outside metals each face has its own zero, its vacuum level, so a change of binding energy between faces includes that of their potentials, and spectra wouldn't show it as it stands. Members can differ in their site and coverage, and their own records have the known errors."], "members": [{"member": "Al (monomer)", "note": "1s of C in CH3, bonded to 3 H, and to Ge of the surface; its sort is unchecked against measurements", "r²SCAN": 288.58, "HSE06": 288.57, "PBEsol": 288.59}, {"member": "In", "note": "1s of C in CH3, bonded to 3 H, and to Ge of the surface; its sort is unchecked against measurements", "r²SCAN": 288.61, "HSE06": 288.59, "PBEsol": 288.61}], "agreement": {"margin": 0.1, "all methods": {"on_each_member's_sign": {"agree": 2, "disagree": 0}, "on_each_pair's_order": {"agree": 0, "disagree": 0, "too_close_to_tell": 1}}, "HSE06 against r²SCAN": {"on_each_member's_sign": {"agree": 2, "disagree": 0}, "on_each_pair's_order": {"agree": 0, "disagree": 0, "too_close_to_tell": 1}, "mean_difference": -0.015, "mean_absolute_difference_as_percent_of_the_mean_size": 0.0, "mean_absolute_difference_in_changes_between_members_as_percent_of_their_mean_size": null}, "PBEsol against r²SCAN": {"on_each_member's_sign": {"agree": 2, "disagree": 0}, "on_each_pair's_order": {"agree": 0, "disagree": 0, "too_close_to_tell": 1}, "mean_difference": 0.005, "mean_absolute_difference_as_percent_of_the_mean_size": 0.0, "mean_absolute_difference_in_changes_between_members_as_percent_of_their_mean_size": null}}}, {"quantity": "shift from the substrate's own line, of a surface atom that the species has changed, in eV", "methods_and_checks": ["Plane-wave PAW DFT in VASP 6.6.1, as the difference of total energies with and without a core hole, corrected on a surface for the hole's periodic images. Each functional takes the same structure, which r²SCAN+rVV10 in our DFT code relaxed, mostly from a learned potential's proposal. Each element's binding energies are tied to one measured line, so the functionals' agreement on their size shows little, and it's their changes between members that test them. The runs have a frozen core, and on our test molecules r²SCAN's 2p shifts of Al, Si, P and S were on average 6 to 7% larger than all-electron PySCF's, by up to 0.6 eV, and some metals' were off by as large a share or more. A small shift whose initial- and final-state parts nearly cancel can be off by a larger one. A member with unlike atoms of an element gives the sort that its note names. Unless the quantity names an element, that atom can be of another element from one member to the next, as the one that binds comes first. Outside metals each face has its own zero, its vacuum level, so a change of binding energy between faces includes that of their potentials, and spectra wouldn't show it as it stands. Members can differ in their site and coverage, and their own records have the known errors."], "members": [{"member": "Al (monomer)", "note": "3d5/2 of surface Ge bonded to 3 Ge, and to C of the species; its sort is unchecked against measurements", "r²SCAN": 0.05, "HSE06": 0.07, "PBEsol": 0.04}, {"member": "In", "note": "3d5/2 of surface Ge bonded to 3 Ge, and to C of the species; its sort is unchecked against measurements", "r²SCAN": 0.06, "HSE06": 0.08, "PBEsol": 0.05}], "agreement": {"margin": 0.1, "all methods": {"on_each_member's_sign": {"agree": 0, "disagree": 0, "too_close_to_tell": 2}, "on_each_pair's_order": {"agree": 0, "disagree": 0, "too_close_to_tell": 1}}, "HSE06 against r²SCAN": {"on_each_member's_sign": {"agree": 0, "disagree": 0, "too_close_to_tell": 2}, "on_each_pair's_order": {"agree": 0, "disagree": 0, "too_close_to_tell": 1}, "mean_difference": 0.02, "mean_absolute_difference_as_percent_of_the_mean_size": null, "mean_absolute_difference_in_changes_between_members_as_percent_of_their_mean_size": null}, "PBEsol against r²SCAN": {"on_each_member's_sign": {"agree": 0, "disagree": 0, "too_close_to_tell": 2}, "on_each_pair's_order": {"agree": 0, "disagree": 0, "too_close_to_tell": 1}, "mean_difference": -0.01, "mean_absolute_difference_as_percent_of_the_mean_size": null, "mean_absolute_difference_in_changes_between_members_as_percent_of_their_mean_size": null}}}]}